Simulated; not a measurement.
{"formula": "V2C", "space_group": "Pbcn", "property": "sound speeds, the Debye temperature, and rough estimates of the thermal conductivity", "method": {"name": "Christoffel's equation for sound, starting from the crystal as relaxed in r²SCAN+rVV10", "program": "dft", "run_in": "r²SCAN+rVV10", "by_quantity": ["Debye temperature, longitudinal speed of sound, transverse speed of sound: r²SCAN+rVV10, from the elastic constants"], "in_general": "The elastic constants, from strained cells in the ground state's own method, give the speeds and the Debye temperature. Cahill's model gives the conductivity of a glass, and Slack's formula a rough one for the crystal, with no scattering calculated and the anharmonicity guessed from Poisson's ratio. In our test on 51 measured crystals, with r²SCAN's elastic constants, Slack's was typically off by a factor of 2.6, either way. The ground state's own program gives the stresses. Our own scripts fit the elastic constants to them, and apply the published formulas."}, "values": {"longitudinal_sound_speed_of_a_polycrystal_in_km/s": 8.59, "shear_sound_speed_of_a_polycrystal_in_km/s": 4.65, "Debye_mean_of_the_sound_speeds_in_km/s": 5.19, "highest_sound_speed_in_any_direction_in_km/s": 8.82, "lowest_sound_speed_in_any_direction_in_km/s": 4.16, "acoustic_impedance_of_a_polycrystal_in_MRayl": 50.5, "Debye_temperature_from_the_elastic_constants_in_K": 700, "least_lattice_thermal_conductivity_at_300_K_by_Cahill's_model_in_W/(m_K)": 1.48, "lattice_thermal_conductivity_at_300_K_by_Slack's_formula_in_W/(m_K)": null}, "structure": {"cell": {"a": 4.502, "b": 5.729, "c": 4.993}, "sites": [["V", "8d", 0.2423, 0.117, 0.0757], ["C", "4c", 0, 0.3748, 0.25]], "relaxed_in": "r²SCAN+rVV10", "starting_structure": "a measured one from the Crystallography Open Database"}, "notes_on_the_results": {"notes": ["Sound, from the elastic constants by the DFT code's r²SCAN+rVV10: in a polycrystal 8.59 km/s lengthwise and 4.65 in shear, from a bulk modulus of 264 GPa, a shear modulus of 127 GPa and a density of 5.87 g/cm³. Its acoustic impedance is 50.5 MRayl.", "The three waves' speeds in km/s are 8.71, 4.92 and 4.72 along a; 8.25, 4.92 and 4.61 along b; 8.68, 4.72 and 4.61 along c. Over all directions they range from 4.16 to 8.82.", "Debye temperature: 700 K, from a mean speed of 5.19 km/s, which is over the single crystal's directions and weights the slowest waves most.", "Cahill's model gives 1.48 W/(m K) at 300 K for the conductivity that its lattice would have as a glass, which is roughly the least that it could have.", "In r²SCAN+rVV10 it is a metal, whose electrons carry and scatter heat, so Slack's estimate is left out."]}, "run_times": {"this_calculation": ["r²SCAN+rVV10 relaxation in a fixed cell for the elastic constants, 6 runs (12 atoms, 2,520 k-points, 5 steps): 2.5 to 6.8 min each on 16 vCPUs, summing to 26 min."]}}